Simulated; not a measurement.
{"formula": "PdZnAl", "space_group": "I4mm", "property": "optical response and colour of a metal", "method": {"name": "r²SCAN", "program": "dft", "known_error": "In our tests on 21 metals, its reflectance near 633 nm missed the measured one by 4 percentage points in the median, but by 19 to 28 in copper, TiN and AuAl₂, and in an earlier test by 38 in VN."}, "notes": ["The spectrum is that of independent particles, without local fields or spin–orbit coupling. The free electrons' damping isn't calculated, but taken as 0.1 eV. The transitions between bands are smeared by 0.1 eV, and their lifetimes, which would smooth peaks and dips, are left out.", "A reflectance is a flat surface's at normal incidence, and the colour is that of its mirror reflection in daylight. They and ε are means over polarisations. The film is free-standing and has that mean ε, and the sunlight is AM1.5G. The sphere is far smaller than the wavelength, and a value for a range is a mean over photon energy.", "The lowest plasmon is taken as the first energy at which ε₁ rises through zero with an ε₂ under 2, or under 5 if that zero is sharp. The strongest peak of energy loss can lie far higher. Over 8 eV ε₁ often grazes zero, so the plasmon can be many eV wide, and another zero could have counted. Its energy hasn't been tested against measurement."], "structure": {"cell": {"a": 3.18, "c": 8.419}, "sites": [["Pd", "2a", 0, 0, 0], ["Zn", "2a", 0, 0, 0.3303], ["Al", "2a", 0, 0, 0.6577]], "relaxed_in": "r²SCAN", "starting_structure": "a calculated one from the Alexandria database"}, "values": {"unscreened_plasma_energy_of_free_electrons_eV": 6.9, "least_unscreened_plasma_energy_over_polarisations_eV": 5.79, "polarisation_of_plasmon_and_onset": "across c", "lowest_plasmon_eV": 16.1, "interband_onset_eV": null, "reflectance_percent": {"450 nm": 50, "550 nm": 54, "633 nm": 60, "650 nm": 61}, "permittivity_at_633_nm": {"ε1": -6.3, "ε2": 16}, "interband_ε2": {"0.5 eV": 11, "0.75 eV": 13, "1 eV": 15, "1.25 eV": 18, "1.5 eV": 24, "2 eV": 16, "3 eV": 12, "5 eV": 7.6}, "plasmonic_quality_−ε1/ε2_at_633_nm": 0.38, "colour_CIELAB": {"L*": 79, "a*": 2, "b*": 5, "C*": 5}, "sunlight_absorbed_by_an_opaque_piece_percent": 36, "daylight_through_a_10_nm_film_percent": 29, "width_of_hyperbolic_range_eV": 0.0, "absorption_of_a_small_sphere_in_water_um2_per_um3": {"400 to 700 nm": 18, "700 to 1350 nm": 5.2}, "mean_interband_ε2_from_800_to_2500_nm": 16}, "ground_state": {"method": "r²SCAN", "program": "dft", "energy_above_hull_meV_per_atom": 68, "magnetic_order": "none"}, "notes_on_the_results": {"notes": ["The free electrons' plasma energy is 6.90 eV (7.4 across c and 5.8 along c). The plasmon is given for light polarised across c, where the crystal conducts best. With the transitions between bands, the lowest plasmon lies at 16.10 eV, where that polarisation's ε₁ rises through zero and ε₂, with the free electrons' part, is 0.98.", "Up to 8 eV, the mean ε₂ of the transitions between bands has a local peak of 24 at 1.5 eV. For light polarised across c, the ε₂ of the transitions between bands is already over 1 at 0.3 eV, the lowest energy that is looked at, so no onset is given. A clear window, in which it stays under 1 just above the plasmon, is looked for only where the plasmon lies under 5 eV.", "The absorption of a small sphere of it in water has no strong, clear peak between 0.5 and 5 eV, but rises to 70 μm² per μm³ by 5 eV. The sphere's plasmon needs ε₁ near −3.5 and a small ε₂.", "From 2.49 eV to 3.89 eV, ε₁ is negative for one polarisation and positive for another, and that is the widest of several such stretches. But to count as hyperbolic it has to be larger in size than ε₂ in both, and no such range is 0.05 eV wide. Within that stretch it comes nearest at 3.26 eV, where ε is −3.0 + 10i across c and 3.1 + 13i along c."]}, "run_times": {"this_property": ["r²SCAN single point with independent-particle optics (3 atoms, 1,600 k-points, 800-point k-mesh for the optics, 36 bands, k·p interpolation between the k-points): 30 s on 4 vCPUs (Intel Xeon)."]}}